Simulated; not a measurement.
{"formula": "LuBO3", "space_group": "R-3c", "property": "elastic stiffness", "method": {"name": "r²SCAN, from the stresses under strains of about 1% with the atoms relaxed, at 0 K", "program": "dft", "known_error": "In our tests of r²SCAN on semiconductors and insulators without moments, the bulk modulus was typically 6% from the measured one (167 crystals), and the shear modulus 4%, mostly too high (57)."}, "notes": ["The constants are the independent ones, in Voigt's notation, with x along a and y in the plane of a and b.", "The first three moduli are a polycrystal's, as Hill's means of Reuss's and Voigt's bounds, and they give the sound speeds and the Debye temperature. The hydrostatic bulk modulus is a single crystal's, in the limit of zero pressure. The minimum conductivity is Cahill's estimate of what vibrations alone would carry in the same solid fully disordered, at high temperature, and isn't the crystal's.", "An elastically stable crystal can still have unstable vibrations.", "The remaining notes are on the crystal's structure and ground state.", "A real form can lie above another if it is made at high pressure or temperature. DFT can also misrank two forms, as r²SCAN puts rutile above anatase, and hcp Co above bcc.", "The gap in r²SCAN is typically 20 to 30% too narrow, by our tests."], "caution": "The crystal's structure or ground state is in some doubt; see the notes after the results.", "structure": {"cell": {"a": 4.915, "c": 16.156}, "sites": [["Lu", "6b", 0, 0, 0], ["B", "6a", 0, 0, 0.25], ["O", "18e", 0.2804, 0, 0.25]], "relaxed_in": "r²SCAN", "starting_structure": "a measured one from the Crystallography Open Database"}, "values": {"bulk_modulus_GPa": 160, "shear_modulus_GPa": 70.4, "young_modulus_GPa": 184, "poisson_ratio": 0.31, "elastically_stable": true, "elastic_constants_GPa": {"C11": 305, "C12": 128, "C13": 113, "C33": 182, "C44": 73.0, "C14": 31.0}, "density_g_per_cm3": 6.89, "hydrostatic_bulk_modulus_GPa": 154, "bulk_modulus_bounds_GPa": [154, 166], "shear_modulus_bounds_GPa": [64.6, 76.2], "universal_anisotropy_index": 0.98, "bulk_over_shear_modulus": 2.28, "young_moduli_along_x_y_z_GPa": [200, 200, 123], "linear_compressibilities_along_x_y_z_per_TPa": [1.3, 1.3, 3.9], "longitudinal_sound_speed_km_per_s": 6.07, "transverse_sound_speed_km_per_s": 3.2, "mean_sound_speed_km_per_s": 3.57, "debye_temperature_K": 475, "minimum_lattice_thermal_conductivity_W_per_m_K": 1.4}, "measured": ["Measured on LuBO3 (phase not stated): density 6.9 g/cm³."], "ground_state": {"method": "r²SCAN", "program": "dft", "energy_above_hull_meV_per_atom": 13, "magnetic_order": "none"}, "notes_on_the_results": {"notes": ["The remaining notes are on the crystal's structure and ground state.", "The crystal lies 13 meV per atom above another structure of this formula, one built by analogy with a form of ErBO₃, in space group C2/c."]}, "run_times": {"this_property": ["r²SCAN relaxation in a fixed cell for the elastic constants, 2 runs (10 atoms, 196 k-points, 4 steps): 5 to 7 s each on 16 vCPUs (AMD EPYC).", "r²SCAN relaxation in a fixed cell for the elastic constants, 2 runs (10 atoms, 196 k-points): 12 s (3 steps) and 26 s (4 steps) on 4 vCPUs.", "Together these used 5.7 vCPU-minutes."]}}